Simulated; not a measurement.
{"formula": "Sr3BN3", "space_group": "P4/mmm", "property": "large polarons", "method": {"name": "r²SCAN, by Fröhlich's model and Feynman's solution of it, from the band masses, the Born charges and the vibrations at Γ", "program": "dft", "known_error": "In our tests on six simple semiconductors and halides, the electrons' coupling lay within 20% of the value that follows from measurements in five (listed by Devreese, arXiv:cond-mat/0004497) and was half of it in CuCl (whose measured phonon we took from memory), and holes, edges of d or f bands and compounds of Pb, Bi or Po weren't tested."}, "notes": ["Masses are in electron masses, at the polar phonons' energy from each band edge, and α is the Fröhlich coupling. The model leaves out short-range forces, which can trap a carrier whatever its α."], "caution": "Some of these results are doubtful; see the notes after them.", "values": {"electron_frohlich_coupling": 1.5, "electron_polaron_binding_meV": 74, "electron_polaron_mass_m_e": 0.43, "hole_frohlich_coupling": 2.34, "hole_polaron_binding_meV": 118, "hole_polaron_mass_m_e": 1.8, "mean_longitudinal_polar_phonon_meV": 48}, "structure": {"cell": {"a": 3.825, "c": 8.395}, "sites": [["Sr", "1a", 0, 0, 0], ["Sr", "2h", 0.5, 0.5, 0.2858], ["B", "1b", 0, 0, 0.5], ["N", "1c", 0.5, 0.5, 0], ["N", "2g", 0, 0, 0.3392]], "relaxed_in": "r²SCAN", "starting_structure": "a calculated one from the Open Quantum Materials Database"}, "ground_state": {"method": "r²SCAN", "program": "dft", "energy_above_hull_meV_per_atom": 0, "magnetic_order": "none"}, "notes_on_the_results": {"notes": ["ε∞ is 5.11 and ε₀ is 19.4, and 1/ε∞ − 1/ε₀, as a mean over directions, is 0.147. The longitudinal polar modes that screen most lie between 34 and 68 meV.", "Electrons, at Γ: the conductivity mass is 0.33, and α uses ⟨√m⟩² = 0.34. Summed over the polar modes, α is 1.50, and with a mean phonon of 48 meV the length √(ħ/2mω) is 15.2 Å. The polaron is bound by 74.2 meV, and its mass is 0.43.", "Holes, at Z: the conductivity mass is 0.88, and α uses ⟨√m⟩² = 1.0, over 2 bands. Summed over the polar modes, α is 2.34, and with a mean phonon of 49 meV the length √(ħ/2mω) is 8.8 Å. The polaron is bound by 118 meV, and its mass is 1.8. With the band's anisotropy, the coupling is taken to add to the polaron's mass as α = 3.28 would in a round band. The bands' mixing, which is left out, would make the polaron heavier. By direction and band, the masses run from about 0.29 to 14 or more, so one mass stands for them only roughly. At Γ the valence bands are within 0.02 eV of this edge, which a parabola with that conductivity mass wouldn't be, so the holes' values are rough.", "With so narrow a calculated gap, ε∞ and a light band's mass can be far off, and the polarons' values with them.", "The remaining notes are on the crystal's structure and ground state.", "At its size, the gap in r²SCAN is typically 20 to 40% too narrow, by our tests, and can be under half the real one."]}, "run_times": {"this_property": ["r²SCAN DFPT Γ-point phonons, permittivity and Born charges with their ground state (7 atoms, 192 k-points, 605-point k-mesh for the density and further k-points of its own for the field's response): 23 s on 16 vCPUs (AMD EPYC).", "r²SCAN single point with band energies, 2 runs (7 atoms, 192 k-points, bands at 49 k-points): 9 s each on 4 vCPUs (AMD EPYC).", "Together these used 7.3 vCPU-minutes."]}}